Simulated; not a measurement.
{"formula": "Ag7PdF12", "space_group": "R-3", "property": "band gap", "method": {"name": "HSE06, without phonons or spin–orbit coupling", "program": "dft", "known_error": "In our tests HSE06 and r²SCAN disagreed on which magnets are half-metals, as on Co₂MnSi and Co₂FeSi, and we have no test of one spin's gap against measurement."}, "notes": ["HSE06 exaggerates a metal's splitting of the spins, and can make a half-metal of one that really has no such gap, or no moments.", "The calculation keeps the crystal's symmetry, so it could miss a gap that needs orbitals or charges to order, or atoms to pair.", "The remaining notes are on the crystal's structure and ground state.", "Without a U, r²SCAN can turn an insulating oxide or halide with moments into a metal.", "r²SCAN can give a metal moments that are too large, or that the real one lacks, and can choose the wrong order."], "caution": "The crystal's structure or ground state is in some doubt; see the notes after the results.", "values": {"band_gap_eV": 0.0, "gap_of_one_spin_eV": 1.66, "sizes_of_the_largest_moments_within_atomic_spheres_μB": {"Ag": 0.11}}, "structure": {"cell": {"a": 12.529, "c": 6.579}, "sites": [["Ag", "3a", 0, 0, 0], ["Ag", "18f", 0.0092, 0.4338, 0.8221], ["Pd", "3b", 0, 0, 0.5], ["F", "18f", -0.0072, 0.1204, 0.3202], ["F", "18f", 0.0545, 0.6241, 0.7901]], "relaxed_in": "r²SCAN", "starting_structure": "a calculated one from the Alexandria database"}, "ground_state": {"method": "r²SCAN", "program": "dft", "energy_above_hull_meV_per_atom": 67, "band_gap_eV": 0.0, "magnetic_order": "ferromagnetic", "kind_of_order_is_decided_in_this_method": false}, "notes_on_the_results": {"notes": ["It is a half-metal in HSE06: the majority spin has a gap of 1.66 eV, with the Fermi level about 0.4 eV above the gap's lower edge.", "In r²SCAN it isn't a half-metal.", "The remaining notes are on the crystal's structure and ground state.", "The magnetic order is undecided, since the lowest states are too close to rank with confidence.", "The ground state's Fermi level lies about 0.3 eV below a gap of about 0.4 eV, with 1 hole between them for every 20 atoms."]}, "run_times": {"this_property": ["HSE06 single point with band energies (20 atoms, 4×4×4 k-mesh, bands at 5 k-points, spin-polarised): 2.5 min on 16 vCPUs (AMD EPYC).", "PBEsol+U single point (20 atoms, 3×3×3 k-mesh, spin-polarised): 9 s on 4 vCPUs (AMD EPYC).", "HSE06 single point (20 atoms, 4×4×4 k-mesh, spin-polarised): 79 s on 16 vCPUs (AMD EPYC).", "Together these used 61 vCPU-minutes."]}}